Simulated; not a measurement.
{"formula": "AgInTeSe", "space_group": "I2_12_12_1", "property": "vacancy", "of": {"defect": "Ag vacancy", "charge": 0}, "method": {"name": "r²SCAN+rVV10 supercell, relaxed in a fixed cell", "program": "dft", "known_error": "In 25 pure metals the vacancy's energy was 0.3 eV from the measured one on average and up to 1.1 eV off, and five vacancies other than O's in compounds with a gap were 0.2 to 1.1 eV too low; no alloy or metallic compound was checked, and of magnetic compounds only two oxides, whose O vacancies were 0.3 and 0.9 eV too high."}, "notes": ["It is in a supercell of 64 atoms that repeats every 12.7 Å.", "In the compound the chemical potential of Ag is at most its element's, and wherever it is lower, the vacancy costs less by as much.", "This functional tends to spread holes that may really be localised, with a distortion and a deep level, and no starting structure was made to localise a single one.", "Only the neutral defect was calculated, though in a crystal with a gap a charged one may cost less.", "The values leave out spin–orbit coupling.", "The remaining notes are on the crystal's structure and ground state.", "r²SCAN+rVV10 puts Cu's and Ag's filled d levels too high, so such a compound's gap is typically 0.6 to 1.1 eV too narrow, and can close.", "With spin–orbit coupling a gap in r²SCAN+rVV10 is usually too narrow, so it needn't be nearer the real one than the gap without."], "caution": "Some of these results are doubtful; see the notes after them.", "structure": {"cell": {"a": 6.239, "b": 6.37, "c": 12.242}, "sites": [["Ag", "4c", 0, 0.25, 0.1101], ["In", "4c", 0, 0.25, 0.6203], ["Te", "4a", 0.7618, 0, 0.25], ["Se", "4b", 0.25, 0.9871, 0]], "relaxed_in": "r²SCAN+rVV10", "starting_structure": "a calculated one from the Materials Project"}, "values": {"formation_energy_with_its_atom_put_in_its_element_eV": 0.52, "the_same_with_no_atom_moved_eV": 0.88, "element_as": "fcc Ag (space group Fm-3m)", "change_of_net_moment_muB": null}, "ground_state": {"method": "r²SCAN+rVV10", "program": "dft", "energy_above_hull_meV_per_atom": 11, "magnetic_order": "none"}, "notes_on_the_results": {"notes": ["Relaxing moves the nearest atoms: 2 Se by 0.16 Å inwards; 2 Te by 0.33 Å inwards.", "It has no moment in this cell, where both spins share an odd number of electrons equally, though a lone vacancy would have at least one unpaired. The crystal's gap in r²SCAN+rVV10 is 0.46 eV, and the vacancy leaves 1.0 holes in the valence band or near it. Electrons or holes crowd the band of so small a cell, and an estimate of that, 0.14 eV, has been taken off the energy. Even so, the vacancy's energy can lie 0.5 eV from a lone one's.", "A learned potential (PET-OMat) gave DFT its first guess, and found no other low minimum by pushing the atoms around this vacancy. From the undistorted crystal, DFT reached the same energy."]}, "run_times": {"this_property": ["The learned potential PET-OMat, relaxations of a supercell with a vacancy (63 atoms, 1 defect position): 32 s on 16 vCPUs (AMD EPYC).", "r²SCAN+rVV10 relaxation in a fixed cell, 3 runs (9 k-points, 5 steps): from 64 s to 4.3 min (both of those: 63 atoms) on 16 vCPUs (AMD EPYC), summing to 6.7 min.", "r²SCAN+rVV10 single point, 2 runs (63 atoms, 9 k-points, spin-polarised): 6 s each on one H100 GPU.", "r²SCAN+rVV10 single point, 3 runs: from 18 s (8 atoms, 72 k-points) to 5.7 min (63 atoms, 3×3×3 k-mesh) on 4 vCPUs (Intel Xeon 6975P-C), summing to 6.5 min.", "r²SCAN+rVV10 single point, 3 runs (63 atoms, 9 k-points): from 33 s to 1.8 min (spin-polarised) on 16 vCPUs (AMD EPYC), summing to 3.4 min.", "Together these used 3.3 vCPU-hours and 11 s of an H100.", "Its runs, timed or not, include those on the perfect crystal, but not any shared ones behind its element's energy."]}}